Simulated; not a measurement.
{"material": "amorphous Hf₁₀Te₉₀ oxide", "nominal_atomic_percent": {"Hf": 3.33, "O": 66.67, "Te": 30.0}, "how_its_cells_were_made": "The learned potential PET-MAD-S 1.6 cooled 6 melts of about 100 atoms (starting temperature 2800 to 3100 K) at 61 to 67 K/ps, with its pressure corrected to DFT's, to 45% of their starting temperature, and then to 300 K in a few ps. VASP, in r²SCAN+rVV10 without spin, then relaxed each glass's atoms and volume at 0 K. Springs kept the hot anions from pairing. So fast a quench leaves more disorder than a real glass has, and the composition may really crystallise or unmix.", "cell": "Number 1 of 5. One cell's values scatter about the glass's.", "atoms_in_the_cell": {"Hf": 3, "O": 66, "Te": 30}, "structure": {"method": "A learned potential's quench, last relaxed in r²SCAN+rVV10 by our DFT code.", "cubic_cell_side_angstrom": 11.557, "positions_angstrom": {"Hf": [[10.95, 1.23, 4.64], [3.26, 8.22, 4.16], [8.68, 1.81, 11.18]], "O": [[9.66, 8.3, 2.65], [8.06, 5.82, 0.12], [1.92, 10.4, 7.56], [3.35, 8.24, 10.76], [5.51, 5.36, 10.51], [10.76, 9.25, 8.01], [2.96, 3.53, 5.28], [10.85, 5.41, 4.39], [2.25, 0.84, 9.65], [10.41, 2.4, 10.23], [1.53, 6.58, 0.48], [8.82, 0.95, 3.55], [7.05, 3.18, 4.47], [10.54, 3.8, 7.91], [3.61, 0.2, 2.92], [10.07, 0.96, 0.87], [1.63, 3.52, 10.78], [7.39, 3.29, 10.4], [7.67, 9.23, 9.08], [7.06, 10.04, 2.96], [8.53, 9.79, 11.56], [8.5, 3.31, 1.12], [5.16, 7.95, 3.56], [5.52, 8.86, 0.94], [8.99, 6.01, 9.27], [4.94, 6.46, 7.94], [8.09, 7.36, 7.29], [4.5, 0.98, 8.49], [6.65, 5.38, 2.75], [3.93, 9.23, 5.88], [11.08, 11.08, 5.91], [1.51, 7.14, 3.95], [3.68, 6.48, 5.4], [10.16, 7.25, 0.08], [9.74, 2.82, 5.33], [11.03, 2.81, 3.16], [5.31, 1.42, 5.87], [3.81, 11.1, 0.09], [1.92, 9.85, 4.28], [2.03, 3.34, 2.01], [2.45, 2.79, 7.88], [11.14, 11.27, 3.21], [9.79, 1.4, 7.71], [1.45, 1.08, 4.08], [3.83, 5.27, 2.94], [11.32, 9.44, 0.62], [7.79, 0.95, 5.97], [8.83, 5.1, 6.53], [11.53, 6.05, 9.73], [4.21, 2.06, 0.67], [1.37, 1.03, 0.68], [0.6, 2.14, 6.15], [7.56, 0.6, 0.95], [7.71, 7.92, 4.48], [0.98, 8.56, 9.9], [6.03, 10.79, 7.58], [2.46, 7.66, 7.63], [10.75, 5.16, 1.72], [11.51, 11.11, 10.04], [8.25, 9.89, 6.32], [4.99, 3.65, 8.26], [10.34, 8.26, 5.52], [4.95, 3.09, 2.83], [1.19, 5.71, 6.25], [2.98, 8.64, 2.11], [7.96, 0.41, 9.84]], "Te": [[6.89, 1.31, 4.36], [3.57, 2.4, 9.34], [6.25, 1.11, 7.49], [9.83, 4.28, 3.12], [7.12, 10.41, 10.56], [3.07, 5.89, 7.04], [9.96, 5.49, 10.9], [6.79, 8.22, 2.61], [9.71, 6.45, 7.5], [1.85, 11.17, 11.0], [10.78, 9.36, 10.11], [5.49, 4.63, 3.97], [3.45, 9.36, 7.67], [11.31, 2.12, 8.56], [0.25, 9.45, 6.44], [1.22, 5.34, 4.38], [4.76, 0.4, 1.48], [8.93, 3.13, 6.94], [6.06, 5.14, 8.74], [11.17, 7.81, 1.66], [0.67, 2.87, 0.65], [9.04, 9.26, 4.56], [6.97, 4.33, 0.44], [1.55, 11.09, 2.92], [6.97, 8.97, 7.3], [2.49, 1.91, 5.98], [3.78, 3.91, 1.48], [1.73, 6.79, 10.22], [9.05, 11.31, 1.92], [4.03, 7.68, 0.86]]}}, "density": {"method": "The volume that VASP's r²SCAN+rVV10 gave after the learned potential's quench.", "known_error": "It was 4% from the measured density (root mean square) in 45 oxide glasses and dense films.", "g_per_cm3": 5.83}, "thermal_conductivity": {"method": "Calculated by the harmonic theory of Allen and Feldman, in r²SCAN+rVV10 without spin, by our plane-wave PAW DFT code. That relaxed the cell's atoms again at its volume, to 0.003 eV/Å, and found its force constants by perturbation theory, at 500 eV and Γ. They were interpolated to 4×4×4 wavevectors, with the long-ranged forces of the Born charges. A mode's diffusivity sums its couplings to the others by the heat flux, and we gave that sum's delta function a Gaussian's standard deviation of 0.93 meV, which is four spacings of the lower half of the modes. The modes have Bose–Einstein statistics, and the structure is frozen at every temperature. Anharmonicity, the long free paths of sound waves, any electrons' heat and a film's interfaces are left out.", "known_error": "It usually reads low, and it failed its check on films. For about 55 bulk oxide glasses at room temperature, it gave a median 0.8 of the measured value, and 0.65 to 1.1 for eight in ten. About a quarter of those were measured as diffusivities, which we multiplied by our own heat capacities. For 19 oxide and nitride films the median was 0.8 too, but that range was 0.5 to 1.6, and it predicted the changes between one laboratory's films no better than assuming none. In–Zn and In–Ga–Zn oxides read 0.45 to 0.75, and no oxide of Hf or Zr could be checked. Other temperatures are nearly unchecked, and the cold values can be much lower still, as Si₃N₄'s was at 100 K.", "at_300_k_w_per_m_k": 0.46, "along_x_y_and_z_at_300_k_w_per_m_k": [0.465, 0.407, 0.508], "by_temperature_w_per_m_k": {"100 K": 0.264, "150 K": 0.338, "200 K": 0.392, "250 K": 0.431, "300 K": 0.46, "400 K": 0.498, "500 K": 0.519, "600 K": 0.532}}, "dielectric_response": {"method": "Perturbation theory in r²SCAN+rVV10 by our DFT code, on a shifted 2×2×2 mesh, with the ions' part from the harmonic modes at Γ. One soft mode can dominate that part in a cell.", "known_error": "These weren't themselves checked against measurements. In 356 oxide cells both constants were a median 2% above those of a method in VASP, whose static constant erred by about 25% against measured oxides. That one was 1.6 to 1.8 times too high for five of nine films with much La or Zr, and only 0.4 to 0.6 of the four highest measured constants, those of Nb₂O₅, SrTa₂O₆, LaLuO₃ and a bismuth borate.", "electronic_dielectric_constant": 4.54, "static_dielectric_constant": 19.5, "mean_born_charges_e": {"Hf": 5.26, "O": -2.18, "Te": 4.27}}, "notes_on_the_results": {"remarks": ["One melt gave no relaxation. The relaxation stalled."]}, "run_times": ["r²SCAN+rVV10 relaxation, perturbation theory with a field and Allen–Feldman sums in our DFT code (99 atoms): 887 s on 16 vCPUs (AMD EPYC)."]}